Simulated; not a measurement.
{"formula": "AgTaO3", "space_group": "R3c", "property": "the gap in a hybrid made for molecules, with unscreened exchange at long range", "method": {"name": "a long-range corrected hybrid, starting from the crystal as relaxed in r²SCAN", "program": "dft", "settings": {"hybrid": "CAM-B3LYP"}, "run_in": "CAM-B3LYP", "as_run": ["The DFT code calculated the crystal as relaxed in r²SCAN, with no atom moved, in CAM-B3LYP, which has 19% exact exchange at short range and 65% at long range, with parameters fitted to molecules."], "in_general": "CAM-B3LYP (Yanai et al., 2004) and LC-ωPBE (Vydrov and Scuseria, 2006) lack a crystal's screening. Spin–orbit coupling and zero-point motion are left out. Allowing for those, in our tests CAM-B3LYP's gaps were 1 to 3 eV too wide in semiconductors and main-group oxides, and LC-ωPBE's 4 to 5, reaching 5 and 7 with partly filled d shells. CAM-B3LYP was within about 1 eV in alkali halides and alkaline-earth fluorides. The DFT code gives the levels and the moments. Our own scripts find the band edges, taking levels between the k-mesh's points from a like hybrid of shorter range."}, "notes": ["The DFT code calculated the crystal as relaxed in r²SCAN, with no atom moved, in CAM-B3LYP, which has 19% exact exchange at short range and 65% at long range, with parameters fitted to molecules."], "values": {"band_gap_by_CAM-B3LYP_in_eV": 6.53}, "structure": {"cell": {"a": 5.522, "c": 13.766}, "sites": [["Ag", "6a", 0, 0, 0], ["Ta", "6a", 0, 0, 0.2511], ["O", "18b", -0.0006, 0.4417, 0.4982]], "relaxed_in": "r²SCAN", "starting_structure": "a measured one from the Crystallography Open Database"}, "notes_on_the_results": {"notes": ["Band gap (CAM-B3LYP): 6.53 eV, indirect, from a point near k = (0.53, 0, 0.11) to the zone-boundary point k = (0, 0.5, 1). The least direct gap is 6.61 eV, at the zone-boundary point k = (0, 0.5, 1). r²SCAN's own gap is 2.34 eV, and its least direct gap is 2.43 eV. Here k is in the reciprocal axes of the conventional cell."]}, "run_times": {"this_calculation": ["CAM-B3LYP single point (10 atoms, 4×4×4 k-mesh): 32 s on 16 vCPUs (AMD EPYC).", "The DFT code, double-range-separated hybrid single point with band energies (10 atoms, 4×4×4 k-mesh, bands at 2 k-points): 20 s on 16 vCPUs (AMD EPYC).", "Together these used 14 vCPU-minutes."]}}